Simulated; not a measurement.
{"formula": "Mg6Au5", "space_group": "Immm", "property": "Bader charges", "method": {"name": "r²SCAN, with Bader's analysis of the density", "program": "our DFT code", "known_error": "In our tests on over 100 crystals, our DFT code's and VASP's mean charges of an element differed by 0.01 e in the median, and by about 0.3 e at most, in perchlorates, where our DFT code's match a calculation with all the electrons."}, "notes": ["Sites are numbered by element in the order of the structure's list, and are given only where an element's atoms differ by 0.05 e or more.", "A Bader charge is not an oxidation state: in a salt it's usually smaller, and in an alloy it also counts how the atoms share the space.", "Our own script averages the atoms' charges, and gives any maximum of the density on a bond between two like atoms of a non-metal or metalloid to those atoms.", "Electrons between the atoms, as in an electride, count as an atom's unless the density has a maximum there.", "The values leave out spin–orbit coupling."], "values": {"mean_charges_e": {"Mg": 1.58, "Au": -1.9}, "charges_of_unlike_sites_e": {"Au1": -2.24, "Au2": -1.6, "Au3": -2.04}, "mean_basin_volumes_Å3": {"Mg": 6.3, "Au": 33.4}}, "structure": {"cell": {"a": 4.588, "b": 6.512, "c": 13.722}, "sites": [["Mg", "4g", 0, 0.2554, 0], ["Mg", "8l", 0, 0.2472, 0.3379], ["Au", "2b", 0, 0.5, 0.5], ["Au", "4i", 0, 0, 0.1721], ["Au", "4j", 0.5, 0, 0.3333]], "relaxed_in": "r²SCAN", "starting_structure": "a calculated one from the Alexandria database"}, "ground_state": {"method": "r²SCAN", "program": "our DFT code", "energy_above_hull_meV_per_atom": 19, "magnetic_order": "none"}, "notes_on_the_results": {"notes": ["The remaining notes are on the crystal's structure and ground state.", "The crystal's relaxation began in space group C2/m with 11 atoms in the primitive cell, and ended within 0.03 Å of the higher symmetry of space group Immm."]}, "run_times": {"this_property": ["Our DFT code, r²SCAN single point with Bader charges (11 atoms, 480 k-points): 17 s on 16 vCPUs (AMD EPYC)."]}}